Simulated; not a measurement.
{"formula": "MgAg3Zn3", "space_group": "P6_3/m", "property": "orbital make-up of the electronic states", "method": {"name": "r²SCAN, with Löwdin's projections of the states", "program": "our DFT code", "known_error": "In our tests on 61 crystals, our DFT code and VASP agreed within 0.05 eV on a centre and 1 point on a share nine times in ten, but another choice of orbitals often changes a share by 10 to 60% of itself, and typically moves a centre by 0.1 eV, or by 0.3 for an early metal's d and 0.7 for a metal's p."}, "notes": ["Our DFT code projects the states on free atoms' orbitals, made orthogonal by Löwdin's method, and our own script averages over energy, so counts and shares are approximate.", "A shell's centre is the mean energy of the middle 80% of its filled states, over all its element's atoms, and its marks are the means around their 10% and 90% points. Its count includes its share of the bonds, so a formally empty shell has one too.", "In our tests against measurement (in arXiv:1505.05245 and arXiv:2007.11150), r²SCAN put the d states of Zn and Cd 1.6 to 3.2 eV too high.", "Energies are from the Fermi level, and states are counted down to −12 eV, or −17 for Zn 3d. A shell may have gaps between its marks, so its centre is a mean and needn't be a level. Weight in a distant band can pull a mark far out, and the centre too.", "Densities of states are of both spins, and are converged to about 5%, except beside narrow peaks and in dips. Those at the Fermi level are averaged over about 0.1 eV, so beside a steep edge they take in its tail."], "caution": "Some of these results are doubtful; see the notes after them.", "structure": {"cell": {"a": 7.537, "c": 4.538}, "sites": [["Mg", "2c", "1/3", "2/3", 0.25], ["Ag", "6h", 0.4568, 0.0891, 0.25], ["Zn", "6h", 0.0355, 0.8093, 0.25]], "relaxed_in": "r²SCAN", "starting_structure": "a calculated one from the Alexandria database"}, "values": {"filled_shells": {"Ag 4d": {"electrons_per_atom": 9.9, "centre_eV": -5.43, "lower_mark_eV": -6.6, "upper_mark_eV": -4.4}, "Zn 3d": {"electrons_per_atom": 10.0, "centre_eV": -7.81, "lower_mark_eV": -8.3, "upper_mark_eV": -7.2}}, "states_at_the_fermi_level_per_eV_per_atom": 0.26, "mean_states_per_eV_per_atom_in_ranges_from_the_fermi_level": {"−1.5 to 0 eV": 0.27, "−0.3 to 0 eV": 0.25, "0 to 0.3 eV": 0.25, "0 to 1.5 eV": 0.23}, "shares_at_the_fermi_level_percent": {"Ag 4d": 6, "Zn 3d": 1, "the rest": 93}, "states_at_the_fermi_level_per_eV_per_atom_of_its_element": {"Ag 4d": 0.036, "Zn 3d": 0.005}}, "ground_state": {"method": "r²SCAN", "program": "our DFT code", "energy_above_hull_meV_per_atom": 18, "magnetic_order": "none"}, "notes_on_the_results": {"notes": ["Within 1.5 eV of the Fermi level the density of states, per eV and atom and averaged over about 0.1 eV, is highest (0.29) at −0.80 eV. Within 1.5 eV of the Fermi level it is lowest (0.17) at the upper end of that range.", "The rest of the states lies in shells that aren't named, such as most elements' outer s, or in no orbital, as between the atoms. At the Fermi level it is so large that the named shells are a poor description. Most metals' empty p shells aren't projected on, so their neighbours' counts and shares take in part of that weight."]}, "run_times": {"this_property": ["Our DFT code, r²SCAN single point with density of states (14 atoms, 288 k-points, 1,500-point k-mesh for the density of states): 26 s on 16 vCPUs (AMD EPYC)."]}}